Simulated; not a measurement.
{"material": "Sc(0001) on SiO₂(111) (α-cristobalite structure)", "family": "metal films on ceramics with which they would react", "design": {"metal": "Sc(0001)", "substrate": "cristobalite-SiO2(111)"}, "interface": "Sc(0001) on SiO₂(111) (α-cristobalite structure)", "metal_structure": "hcp", "model": "A clean film on a clean face, at 0 K. It is strained to a common cell with at least six of its atoms to a layer, and never to a smaller one or a multiple of that, even where the two lattices match, so it usually meets the face at many different sites. The work of adhesion is the work to part them, or twice the metal's surface energy if that is less. The contact angle follows from it by the Young–Dupré equation.", "method": "r²SCAN+rVV10 with PAW, in the DFT code. The learned potential PET-MAD searched for the face's reconstruction and the film's placing, and DFT relaxed the lowest that it found, with the ceramic's lower half held and the film's outer layers rigid. There is no dipole correction. The film was laid on two reconstructions. The first is from a search of the face's smallest cell, and the second is the lowest that fits this cell from further searches, of larger cells too. The work is counted from the more stable interface, which is the second, to the lower of the two bare slabs and of the two free films. The structures, the distances and the work before the sides relax are that interface's. The metal's surface energy is for the film's own strain, by r²SCAN+rVV10, with its own PAW datasets and a smooth cutoff centred on 330 eV. The crystal was strained in the plane as the film is, and its planes' spacing was relaxed. A slab of eight such planes, with one cell in the plane and so no room to reconstruct, was relaxed along its normal, and counted from that crystal. Left free, its planes had moved sideways by under 0.5 Å. With no strain that method gives 1.50 J/m², against 1.50 at 450 eV in the DFT code. Each material's crystal and the ceramic's surface energy were calculated once beforehand, and aren't among this design's timed runs. The crystals are from the DFT code, and a surface energy whose method isn't given above is from the DFT code.", "check_against_measurements": {"summary": "This method failed its check. On 45 pairs that would react, changes in the work of adhesion were 1.3 J/m² from those of liquid drops, mostly read at second hand, where 0.45 was allowed and predicting none gives 0.94. Under half of the large changes had the right sign. The drops' works were divided by 0.78, for temperature. A real drop lies on the products of its reaction, while this film lies on the unreacted crystal. The angle was not scored, and the height and any barrier are unchecked.", "properties": {}}, "caution": "Some of these results are doubtful; see the notes after them.", "work_of_adhesion_J_per_m2": 1.75, "work_to_part_J_per_m2": 1.75, "work_to_part_before_sides_relax_J_per_m2": 5.26, "work_to_part_by_PET_MAD_J_per_m2": 1.54, "given_back_as_sides_relax_J_per_m2": {"film": 0.08, "ceramic": 3.42}, "contact_angle_degrees": 82, "metal_surface_energy_J_per_m2": 1.54, "ceramic_surface_energy_mean_of_both_faces_J_per_m2": null, "first_layer_above_highest_ceramic_atom_angstrom": 0.98, "first_layer_to_nearest_ceramic_atom": {"Sc–Si": {"least_angstrom": 2.62, "mean_angstrom": 3.12, "film_atoms": 12, "film_atoms_near_the_least": 4, "near_means_within_angstrom": 0.35}, "Sc–O": {"least_angstrom": 2.04, "mean_angstrom": 2.18, "film_atoms": 12, "film_atoms_near_the_least": 12, "near_means_within_angstrom": 0.35}}, "in_the_top_angstrom_of_a_cell_of_the_bare_face": "6 O and 4 Si, over the 2 cells that the film spans, for the reconstruction under the film", "area_angstrom2": 105.0, "film_principal_strains": [-0.0305, -0.0536], "angle_as_laid_between_film_shortest_in_plane_bond_and_face_shortest_repeat_degrees": 23.7, "k_mesh": [3, 2, 1], "electron_barrier_with_HSE06_edges_eV": 2.01, "ceramic_HSE06_gap_on_its_mesh_eV": 7.63, "barrier_range_over_the_middle_atoms_eV": 0.91, "barrier_definition": "The bulk's HSE06 conduction edge, lined up on the electrostatic potential at the slab's middle atoms, less the slab's r²SCAN+rVV10 Fermi level. The range is the span of those atoms' line-ups. That span is between single sites of a thin, relaxed slab, and isn't the mean's error. In 173 test designs the innermost atoms alone moved the mean by at most about 0.25 eV.", "crystals": ["SiO₂ is indexed in P41212, with a = 4.897 Å, c = 6.746 Å, as DFT relaxed it. It started from the Crystallography Open Database's entry 9009686, which PET-MAD relaxed first."], "structure_relaxed_by_PET_MAD": {"cell_angstrom": [[3.463, 7.583, 0.0], [-10.388, 7.583, 0.0], [0.0, 0.0, 32.25]], "elements": ["Si", "Si", "O", "O", "O", "O", "O", "O", "Si", "Si", "O", "O", "O", "O", "O", "O", "Si", "Si", "O", "O", "Si", "Si", "O", "O", "Si", "Si", "O", "O", "O", "O", "O", "O", "Si", "Si", "O", "O", "O", "O", "O", "O", "Si", "Si", "O", "O", "Si", "Si", "O", "O", "Si", "Si", "O", "O", "O", "O", "O", "O", "Si", "Si", "O", "O", "O", "O", "O", "O", "Si", "Si", "O", "O", "Si", "Si", "O", "O", "Si", "Si", "O", "O", "O", "O", "O", "O", "Si", "Si", "O", "O", "O", "O", "O", "O", "Si", "Si", "O", "O", "Si", "Si", "O", "O", "Sc", "Sc", "Sc", "Sc", "Sc", "Sc", "Sc", "Sc", "Sc", "Sc", "Sc", "Sc", "Sc", "Sc", "Sc", "Sc", "Sc", "Sc", "Sc", "Sc", "Sc", "Sc", "Sc", "Sc", "Sc", "Sc", "Sc", "Sc", "Sc", "Sc", "Sc", "Sc", "Sc", "Sc", "Sc", "Sc", "Sc", "Sc", "Sc", "Sc", "Sc", "Sc", "Sc", "Sc", "Sc", "Sc", "Sc", "Sc"], "positions_angstrom": [[-5.518, 10.136, 6.587], [-2.056, 2.553, 6.587], [-5.874, 11.367, 5.529], [-2.411, 3.784, 5.529], [-0.776, 6.009, 5.5], [-7.701, 6.009, 5.5], [-4.474, 8.885, 6.311], [-1.011, 1.303, 6.311], [-5.589, 12.96, 5.773], [-2.127, 5.378, 5.773], [-6.952, 9.458, 6.882], [-0.026, 9.458, 6.882], [-1.386, 3.483, 7.754], [-4.848, 11.066, 7.754], [-6.877, 13.843, 6.253], [-3.414, 6.26, 6.253], [3.191, 7.64, 7.12], [-3.734, 7.64, 7.12], [1.288, 3.142, 7.768], [-2.175, 10.724, 7.768], [-8.193, 9.394, 7.914], [-1.268, 9.394, 7.914], [-9.209, 8.147, 7.672], [-2.284, 8.147, 7.672], [0.019, 3.789, 8.517], [-3.444, 11.372, 8.517], [0.3, 5.366, 8.651], [-6.625, 5.366, 8.651], [2.214, 7.22, 8.347], [-4.711, 7.22, 8.347], [-7.479, 9.394, 9.36], [-0.554, 9.394, 9.36], [1.39, 6.3, 9.413], [-5.535, 6.3, 9.413], [-0.203, 3.077, 9.958], [-3.666, 10.66, 9.958], [2.387, 5.367, 10.265], [-4.538, 5.367, 10.265], [0.516, 7.231, 10.412], [-6.409, 7.231, 10.412], [-6.932, 8.723, 10.718], [-0.007, 8.723, 10.718], [-5.673, 12.137, 10.861], [-2.21, 4.555, 10.861], [-1.303, 3.244, 11.119], [-4.766, 10.826, 11.119], [-5.673, 9.515, 11.377], [-2.21, 1.932, 11.377], [-6.925, 12.921, 11.508], [-3.463, 5.339, 11.508], [-3.109, 6.916, 11.704], [-6.64, 14.486, 11.74], [-8.053, 8.602, 11.89], [-1.151, 8.721, 11.83], [-0.537, 3.412, 12.572], [-3.978, 11.214, 12.526], [-9.106, 7.708, 12.695], [-2.254, 7.898, 12.621], [-7.56, 12.112, 12.764], [-3.898, 4.777, 12.959], [-1.564, 6.96, 13.783], [-8.516, 6.514, 13.649], [0.405, 1.107, 13.632], [-3.121, 8.998, 13.395], [-0.102, 2.61, 13.889], [-3.422, 10.514, 13.865], [1.881, 5.946, 14.799], [-4.743, 6.21, 15.141], [-8.016, 12.041, 14.296], [-4.326, 4.731, 14.516], [1.146, 3.429, 14.566], [-2.108, 11.274, 14.54], [-1.433, 7.523, 15.277], [-8.285, 6.561, 15.242], [-7.273, 7.802, 15.401], [-0.348, 8.734, 15.287], [-1.38, 2.422, 14.925], [-4.536, 10.388, 15.04], [-6.736, 11.855, 15.274], [-3.051, 4.396, 15.502], [-6.715, 8.93, 16.427], [-2.407, 1.667, 15.919], [-1.123, 6.268, 16.293], [-4.362, 12.758, 15.926], [-5.307, 8.082, 17.01], [1.829, 7.914, 16.439], [-7.627, 8.675, 17.843], [-2.763, 2.193, 17.438], [-5.382, 11.313, 16.124], [-1.75, 4.689, 16.567], [-9.674, 6.967, 16.033], [-2.882, 8.092, 15.79], [-4.14, 7.185, 16.279], [2.622, 6.548, 16.092], [-3.519, 6.593, 17.677], [-8.022, 13.434, 17.552], [-0.75, 12.811, 19.035], [-0.959, 9.697, 18.796], [1.956, 14.075, 18.68], [-3.308, 14.789, 19.074], [-3.69, 11.651, 18.628], [-0.476, 15.988, 18.91], [-5.835, 16.636, 18.995], [-6.317, 13.432, 18.857], [-2.983, 18.001, 18.719], [-8.519, 18.526, 18.878], [-8.825, 15.401, 18.618], [-5.715, 19.822, 18.805], [-1.521, 14.504, 21.516], [-1.874, 11.308, 21.455], [1.352, 15.755, 21.411], [-4.13, 16.399, 21.609], [-4.446, 13.216, 21.427], [-1.278, 17.672, 21.369], [-6.742, 18.3, 21.504], [-7.04, 15.121, 21.385], [-3.892, 19.541, 21.376], [1.054, 12.613, 21.485], [-9.637, 17.037, 21.484], [-6.462, 21.457, 21.347], [-0.787, 12.816, 24.158], [-1.076, 9.656, 24.158], [2.099, 14.079, 24.158], [-3.384, 14.711, 24.158], [-3.672, 11.552, 24.158], [-0.498, 15.975, 24.158], [-5.981, 16.607, 24.158], [-6.27, 13.448, 24.158], [-3.095, 17.871, 24.158], [-8.578, 18.502, 24.158], [-8.866, 15.343, 24.158], [-5.692, 19.766, 24.158], [-1.556, 14.501, 26.75], [-1.845, 11.341, 26.75], [1.329, 15.764, 26.75], [-4.154, 16.396, 26.75], [-4.442, 13.237, 26.75], [-1.268, 17.66, 26.75], [-6.75, 18.292, 26.75], [-7.039, 15.132, 26.75], [-3.865, 19.556, 26.75], [1.04, 12.605, 26.75], [-9.636, 17.028, 26.75], [-6.462, 21.451, 26.75]]}, "structure_relaxed_by_DFT": {"cell_angstrom": [[3.463, 7.583, 0.0], [-10.388, 7.583, 0.0], [0.0, 0.0, 32.25]], "elements": ["Si", "Si", "O", "O", "O", "O", "O", "O", "Si", "Si", "O", "O", "O", "O", "O", "O", "Si", "Si", "O", "O", "Si", "Si", "O", "O", "Si", "Si", "O", "O", "O", "O", "O", "O", "Si", "Si", "O", "O", "O", "O", "O", "O", "Si", "Si", "O", "O", "Si", "Si", "O", "O", "Si", "Si", "O", "O", "O", "O", "O", "O", "Si", "Si", "O", "O", "O", "O", "O", "O", "Si", "Si", "O", "O", "Si", "Si", "O", "O", "Si", "Si", "O", "O", "O", "O", "O", "O", "Si", "Si", "O", "O", "O", "O", "O", "O", "Si", "Si", "O", "O", "Si", "Si", "O", "O", "Sc", "Sc", "Sc", "Sc", "Sc", "Sc", "Sc", "Sc", "Sc", "Sc", "Sc", "Sc", "Sc", "Sc", "Sc", "Sc", "Sc", "Sc", "Sc", "Sc", "Sc", "Sc", "Sc", "Sc", "Sc", "Sc", "Sc", "Sc", "Sc", "Sc", "Sc", "Sc", "Sc", "Sc", "Sc", "Sc", "Sc", "Sc", "Sc", "Sc", "Sc", "Sc", "Sc", "Sc", "Sc", "Sc", "Sc", "Sc"], "positions_angstrom": [[-5.518, 10.136, 6.587], [-2.056, 2.553, 6.587], [-5.874, 11.367, 5.529], [-2.411, 3.784, 5.529], [-0.776, 6.009, 5.5], [-7.701, 6.009, 5.5], [-4.474, 8.885, 6.311], [-1.011, 1.303, 6.311], [-5.589, 12.96, 5.773], [-2.127, 5.378, 5.773], [-6.952, 9.458, 6.882], [-0.026, 9.458, 6.882], [-1.386, 3.483, 7.754], [-4.848, 11.066, 7.754], [-6.877, 13.843, 6.253], [-3.414, 6.26, 6.253], [3.191, 7.64, 7.12], [-3.734, 7.64, 7.12], [1.288, 3.142, 7.768], [-2.175, 10.724, 7.768], [-8.193, 9.394, 7.914], [-1.268, 9.394, 7.914], [-9.209, 8.147, 7.672], [-2.284, 8.147, 7.672], [0.019, 3.789, 8.517], [-3.444, 11.372, 8.517], [0.3, 5.366, 8.651], [-6.625, 5.366, 8.651], [2.214, 7.22, 8.347], [-4.711, 7.22, 8.347], [-7.479, 9.394, 9.36], [-0.554, 9.394, 9.36], [1.39, 6.3, 9.413], [-5.535, 6.3, 9.413], [-0.203, 3.077, 9.958], [-3.666, 10.66, 9.958], [2.387, 5.367, 10.265], [-4.538, 5.367, 10.265], [0.516, 7.231, 10.412], [-6.409, 7.231, 10.412], [-6.932, 8.723, 10.718], [-0.007, 8.723, 10.718], [-5.673, 12.137, 10.861], [-2.21, 4.555, 10.861], [-1.303, 3.244, 11.119], [-4.766, 10.826, 11.119], [-5.673, 9.515, 11.377], [-2.21, 1.932, 11.377], [-6.925, 12.921, 11.508], [-3.463, 5.339, 11.508], [-3.108, 6.92, 11.656], [-6.615, 14.475, 11.766], [-8.037, 8.553, 11.9], [-1.156, 8.708, 11.808], [-0.487, 3.41, 12.518], [-3.935, 11.253, 12.465], [-9.087, 7.679, 12.763], [-2.27, 7.896, 12.61], [-7.598, 12.082, 12.711], [-3.898, 4.772, 12.94], [-1.605, 6.958, 13.767], [-8.544, 6.48, 13.736], [0.427, 1.119, 13.651], [-3.142, 9.028, 13.314], [-0.124, 2.621, 13.874], [-3.414, 10.542, 13.822], [1.848, 6.016, 14.671], [-4.738, 6.257, 15.072], [-8.074, 12.08, 14.249], [-4.323, 4.757, 14.515], [1.103, 3.466, 14.541], [-2.119, 11.306, 14.502], [-1.463, 7.553, 15.264], [-8.341, 6.457, 15.357], [-7.331, 7.667, 15.578], [-0.382, 8.762, 15.189], [-1.474, 2.437, 14.769], [-4.585, 10.421, 14.902], [-6.796, 11.924, 15.208], [-3.059, 4.399, 15.48], [-6.733, 9.018, 16.28], [-2.466, 1.735, 15.839], [-1.146, 6.312, 16.275], [-4.438, 12.652, 16.061], [-5.331, 8.194, 16.906], [1.827, 8.01, 16.332], [-7.577, 9.098, 17.735], [-2.837, 2.242, 17.348], [-5.592, 11.099, 16.039], [-1.764, 4.707, 16.611], [-9.745, 6.887, 16.108], [-2.914, 8.155, 15.713], [-4.175, 7.26, 16.217], [2.515, 6.588, 16.022], [-3.58, 6.716, 17.629], [-8.223, 13.447, 17.425], [-0.868, 12.929, 18.938], [-1.077, 9.814, 18.617], [1.883, 14.186, 18.64], [-3.375, 14.954, 18.863], [-3.822, 11.877, 18.149], [-0.522, 16.184, 18.781], [-5.916, 16.721, 18.822], [-6.425, 13.582, 18.628], [-3.037, 18.127, 18.944], [-8.654, 18.582, 18.888], [-8.982, 15.464, 18.516], [-5.865, 19.892, 18.742], [-1.643, 14.587, 21.395], [-1.991, 11.364, 21.28], [1.252, 15.804, 21.312], [-4.244, 16.45, 21.51], [-4.545, 13.248, 21.098], [-1.339, 17.726, 21.408], [-6.82, 18.331, 21.388], [-7.152, 15.21, 21.204], [-4.003, 19.677, 21.347], [0.94, 12.655, 21.44], [-9.768, 17.094, 21.407], [-6.59, 21.515, 21.213], [-0.88, 12.895, 24.036], [-1.168, 9.736, 24.036], [2.006, 14.159, 24.036], [-3.477, 14.79, 24.036], [-3.765, 11.631, 24.036], [-0.591, 16.054, 24.036], [-6.074, 16.686, 24.036], [-6.362, 13.527, 24.036], [-3.188, 17.95, 24.036], [-8.671, 18.582, 24.036], [-8.959, 15.422, 24.036], [-5.785, 19.846, 24.036], [-1.649, 14.58, 26.628], [-1.938, 11.42, 26.628], [1.236, 15.844, 26.628], [-4.246, 16.476, 26.628], [-4.535, 13.316, 26.628], [-1.361, 17.739, 26.628], [-6.843, 18.371, 26.628], [-7.132, 15.212, 26.628], [-3.958, 19.635, 26.628], [0.948, 12.684, 26.628], [-9.729, 17.107, 26.628], [-6.555, 21.53, 26.628]]}, "notes_on_the_results": {"warnings": ["The ceramic's top, from which the height is taken, is at its highest O, and 0.57 Å above the bare face's. Of the atoms in its outer 1 Å, 5 of 7 O have risen by 0.23 to 0.71 Å, 2 of 5 Si have risen by 0.14 to 0.25 Å, 1 of 7 O has sunk by 0.62 Å and 2 of 5 Si have sunk by 0.26 to 0.32 Å. The rest have kept their heights within 0.1 Å.", "The face's reconstructions come from short searches, so the film or the bare face may prefer yet another.", "To fit the cell, the film's area is reduced by over 5%. The metal's surface energy is that strained film's. The comparison with measurements used unstrained ones, so it doesn't test this one.", "The work to part, the contact angle and any cap on the work of adhesion are the strained film's too. A thick film or a drop would shed the strain, and its values would need a less strained cell.", "By PET-MAD's energies of known phases, these two would react, by 1.05 eV an atom. This is their contact before any new phase has grown."], "why_null": "Values of ceramic_surface_energy_mean_of_both_faces_J_per_m2 that aren't known to be sound are left out."}, "run_times": ["search of a film's placings with PET-MAD (144 atoms): 179 s on 16 vCPUs (Intel Xeon).", "r²SCAN+rVV10 relaxation of a slab, 6 runs (48 to 144 atoms): 41 to 962 s each on 16 vCPUs (Intel Xeon).", "r²SCAN+rVV10 single point of a bare slab, 2 runs (96 atoms): 35 to 78 s each on 16 vCPUs (Intel Xeon).", "r²SCAN+rVV10 single point of a bare film in the DFT code, 2 runs (48 atoms): 53 to 114 s each on 16 vCPUs (Intel Xeon).", "r²SCAN+rVV10 single point of a joined cell, 2 runs (144 atoms): 80 to 303 s each on 16 vCPUs (Intel Xeon).", "r²SCAN+rVV10 single point of a crystal (12 atoms): 40 s on 16 vCPUs (Intel Xeon).", "HSE06 single point of a crystal (12 atoms): 16 s on 16 vCPUs (Intel Xeon).", "search of a film's placings with PET-MAD (144 atoms): 188 s on 16 vCPUs (AMD EPYC).", "r²SCAN+rVV10 relaxation of a joined cell (144 atoms): 3,071 s on 16 vCPUs (Intel Xeon).", "r²SCAN+rVV10 relaxation of a bare slab, 3 runs (96 atoms): 138 to 2,192 s each on 16 vCPUs (Intel Xeon).", "r²SCAN+rVV10 relaxation of a bare film in the DFT code, 2 runs (48 atoms): 154 to 428 s each on 16 vCPUs (AMD EPYC, Intel Xeon).", "r²SCAN+rVV10 relaxation of a metal's crystal and slab, 4 runs (8 atoms): 21 to 53 s each on 16 vCPUs (AMD EPYC, Intel Xeon)."]}